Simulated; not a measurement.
{"material": "amorphous Ti₀.₆Hf₀.₄O₁.₄₅N₀.₃₆ on 4H-SiC", "family": "amorphous insulators on GaN and silicon carbide", "design": {"channel": "4H-SiC", "host": "Ti", "guest": "Hf", "share": 0.4, "nitrogen": 0.2}, "what": "one periodic stack of amorphous Ti₀.₆Hf₀.₄O₁.₄₅N₀.₃₆ and 4H-SiC(0001), with two interfaces", "formula": "Hf14Ti21C120H24N14O61Si120", "method": "Quenched from the melt with the learned potential PET-MAD, and partly relaxed in r²SCAN with the channel's inner planes held. The barriers use this stack's line-up, HSE06 edges for the channel, and dielectric-dependent PBE0 edges for the vibrating glass. The channel is two mirrored halves, whose backs are capped with hydrogen and face each other across a gap.", "check_against_measurements": {"summary": "Barriers for holes were compared with 18 photoemission values from three groups, mostly of simple oxides on GaN. A change of insulator within one group's values was 0.63 eV off, against 1.03 eV for predicting no change, but among the metal oxides alone it was hardly better than predicting no change. Barriers for electrons failed the same check (1.6 eV off, no better than no change), and oxynitrides, the interface's own dipole and the other properties are unchecked.", "properties": {"barrier for holes": {"bar": "missed, with an error in a change of 0.63 eV, where 0.5 was allowed and predicting no change gives 1.03", "least_change_taken_as_resolved": "0.65 eV"}}, "failed": {"barrier for electrons": "an error in a change of 1.63 eV, against a bar of 0.50 and 1.60 for predicting no change"}}, "known_limit": "Against 12 measured cases on GaN and SiC, ten of this method's conduction edges were within about 0.8 eV, as often high as low. MgO's was about 3 eV too low, and that of an oxide of Al and Ti 1.5 eV too high. So a change in the barrier for electrons between insulators was no better than predicting none.", "caveats": ["By our own rule, a cell is partly crystallised if its cations' strongest Bragg peak is over half a perfect crystal's. Glassy ones have 0.15 to 0.4 of it, and some lie between.", "The hybrid's gaps of these glasses can miss those of real films by about 2 eV either way. Silica's is 9.9 eV against a measured 8.9 (Afanas'ev and Stesmans, 2000), and MgO's barriers on GaN are 2.3 eV for holes and 0.1 for electrons, against a measured 1.2 and 2.8 (Supardan and colleagues, 2019)."], "quench_ps": 13.8, "partly_crystallised": false, "strongest_bragg_peak_of_the_cations": 0.267, "barriers_ev": {"electrons": -0.148, "holes": 0.591}, "r2scan_gap_at_one_k_point_ev": 1.858, "largest_force_left_ev_angstrom": 0.098, "structure_from_learned_potential": {"lattice_angstrom": [[9.228, 5.328, 0.0], [-9.228, 5.328, 0.0], [0.0, 0.0, 43.494]], "sites_fractional": [["Si", 0.0015, 0.5048, 0.6302], ["Si", 0.1684, 0.8389, 0.6289], ["Si", 0.0006, 0.006, 0.6294], ["Si", 0.1714, 0.3378, 0.6298], ["Si", 0.3386, 0.6745, 0.6315], ["Si", 0.3365, 0.1706, 0.6305], ["Si", 0.5013, 0.5037, 0.6296], ["Si", 0.666, 0.8379, 0.6306], ["Si", 0.502, 0.0083, 0.6305], ["Si", 0.6699, 0.34, 0.6297], ["Si", 0.8353, 0.6718, 0.6288], ["Si", 0.8359, 0.1759, 0.631], ["C", 0.1692, 0.6702, 0.6162], ["C", 0.3352, 0.0049, 0.6155], ["C", 0.1692, 0.17, 0.6158], ["C", 0.3358, 0.5055, 0.6161], ["C", 0.5026, 0.8407, 0.6162], ["C", 0.502, 0.3374, 0.6156], ["C", 0.6673, 0.6712, 0.6157], ["C", 0.8331, 0.0061, 0.6164], ["C", 0.6699, 0.1732, 0.616], ["C", 0.8358, 0.505, 0.6152], ["C", 0.0006, 0.8388, 0.6152], ["C", 0.0036, 0.3384, 0.6162], ["Si", 0.1673, 0.667, 0.5725], ["Si", 0.3338, 0.0008, 0.5722], ["Si", 0.1673, 0.1671, 0.5722], ["Si", 0.3336, 0.5009, 0.5724], ["Si", 0.5003, 0.8347, 0.5725], ["Si", 0.5003, 0.334, 0.5721], ["Si", 0.6665, 0.6673, 0.5721], ["Si", 0.8328, 0.0011, 0.5725], ["Si", 0.6673, 0.1675, 0.5723], ["Si", 0.8336, 0.5007, 0.5719], ["Si", 1.0, 0.8343, 0.5719], ["Si", 0.0005, 0.3341, 0.5724], ["C", 0.1667, 0.5, 0.5578], ["C", 0.3333, 0.8333, 0.5578], ["C", 0.1667, 1.0, 0.5578], ["C", 0.3333, 0.3333, 0.5578], ["C", 0.5, 0.6667, 0.5578], ["C", 0.5, 0.1667, 0.5578], ["C", 0.6667, 0.5, 0.5578], ["C", 0.8333, 0.8333, 0.5578], ["C", 0.6667, 1.0, 0.5578], ["C", 0.8333, 0.3333, 0.5578], ["C", 0.0, 0.6667, 0.5578], ["C", 0.0, 0.1667, 0.5578], ["Si", 0.1667, 0.5, 0.5143], ["Si", 0.3333, 0.8333, 0.5143], ["Si", 0.1667, 1.0, 0.5143], ["Si", 0.3333, 0.3333, 0.5143], ["Si", 0.5, 0.6667, 0.5143], ["Si", 0.5, 0.1667, 0.5143], ["Si", 0.6667, 0.5, 0.5143], ["Si", 0.8333, 0.8333, 0.5143], ["Si", 0.6667, 1.0, 0.5143], ["Si", 0.8333, 0.3333, 0.5143], ["Si", 0.0, 0.6667, 0.5143], ["Si", 0.0, 0.1667, 0.5143], ["C", 0.1667, 0.6667, 0.4998], ["C", 0.3333, 0.0, 0.4998], ["C", 0.1667, 0.1667, 0.4998], ["C", 0.3333, 0.5, 0.4998], ["C", 0.5, 0.8333, 0.4998], ["C", 0.5, 0.3333, 0.4998], ["C", 0.6667, 0.6667, 0.4998], ["C", 0.8333, 0.0, 0.4998], ["C", 0.6667, 0.1667, 0.4998], ["C", 0.8333, 0.5, 0.4998], ["C", 0.0, 0.8333, 0.4998], ["C", 0.0, 0.3333, 0.4998], ["Si", 0.1667, 0.6667, 0.4564], ["Si", 0.3333, 0.0, 0.4564], ["Si", 0.1667, 0.1667, 0.4564], ["Si", 0.3333, 0.5, 0.4564], ["Si", 0.5, 0.8333, 0.4564], ["Si", 0.5, 0.3333, 0.4564], ["Si", 0.6667, 0.6667, 0.4564], ["Si", 0.8333, 0.0, 0.4564], ["Si", 0.6667, 0.1667, 0.4564], ["Si", 0.8333, 0.5, 0.4564], ["Si", 0.0, 0.8333, 0.4564], ["Si", 0.0, 0.3333, 0.4564], ["C", 1.0, 0.5, 0.4421], ["C", 0.1667, 0.8333, 0.4421], ["C", 0.0, 0.0, 0.4421], ["C", 0.1667, 0.3333, 0.4421], ["C", 0.3333, 0.6667, 0.4421], ["C", 0.3333, 0.1667, 0.4421], ["C", 0.5, 0.5, 0.4421], ["C", 0.6667, 0.8333, 0.4421], ["C", 0.5, 1.0, 0.4421], ["C", 0.6667, 0.3333, 0.4421], ["C", 0.8333, 0.6667, 0.4421], ["C", 0.8333, 0.1667, 0.4421], ["Si", 1.0, 0.5, 0.3985], ["Si", 0.1667, 0.8333, 0.3985], ["Si", 0.0, 0.0, 0.3985], ["Si", 0.1667, 0.3333, 0.3985], ["Si", 0.3333, 0.6667, 0.3985], ["Si", 0.3333, 0.1667, 0.3985], ["Si", 0.5, 0.5, 0.3985], ["Si", 0.6667, 0.8333, 0.3985], ["Si", 0.5, 1.0, 0.3985], ["Si", 0.6667, 0.3333, 0.3985], ["Si", 0.8333, 0.6667, 0.3985], ["Si", 0.8333, 0.1667, 0.3985], ["C", 0.1667, 0.6667, 0.384], ["C", 0.3333, 0.0, 0.384], ["C", 0.1667, 0.1667, 0.384], ["C", 0.3333, 0.5, 0.384], ["C", 0.5, 0.8333, 0.384], ["C", 0.5, 0.3333, 0.384], ["C", 0.6667, 0.6667, 0.384], ["C", 0.8333, 0.0, 0.384], ["C", 0.6667, 0.1667, 0.384], ["C", 0.8333, 0.5, 0.384], ["C", 0.0, 0.8333, 0.384], ["C", 0.0, 0.3333, 0.384], ["H", 0.1667, 0.6667, 0.3594], ["H", 0.3333, 0.0, 0.3594], ["H", 0.1667, 0.1667, 0.3594], ["H", 0.3333, 0.5, 0.3594], ["H", 0.5, 0.8333, 0.3594], ["H", 0.5, 0.3333, 0.3594], ["H", 0.6667, 0.6667, 0.3594], ["H", 0.8333, 0.0, 0.3594], ["H", 0.6667, 0.1667, 0.3594], ["H", 0.8333, 0.5, 0.3594], ["H", 0.0, 0.8333, 0.3594], ["H", 0.0, 0.3333, 0.3594], ["Si", 0.9969, 0.4997, 0.0002], ["Si", 0.1646, 0.8326, 0.0005], ["Si", 0.006, 0.0017, 0.9974], ["Si", 0.165, 0.3361, 0.0008], ["Si", 0.3282, 0.6653, 0.0012], ["Si", 0.3326, 0.1701, 0.9999], ["Si", 0.4986, 0.5002, 0.0], ["Si", 0.6635, 0.8326, 0.998], ["Si", 0.4966, 0.9941, 0.9979], ["Si", 0.6659, 0.3335, 0.9998], ["Si", 0.8343, 0.6668, 0.9997], ["Si", 0.8313, 0.1683, 0.0003], ["C", 0.1626, 0.6663, 0.015], ["C", 0.3325, 0.0008, 0.0131], ["C", 0.1663, 0.169, 0.0141], ["C", 0.333, 0.5008, 0.0148], ["C", 0.4978, 0.8314, 0.0143], ["C", 0.4996, 0.3342, 0.014], ["C", 0.6665, 0.6675, 0.0133], ["C", 0.8345, 0.0002, 0.012], ["C", 0.6618, 0.1638, 0.0138], ["C", 0.8314, 0.4995, 0.0147], ["C", 0.9996, 0.8343, 0.0142], ["C", 0.9974, 0.334, 0.0147], ["Si", 0.1657, 0.6667, 0.0582], ["Si", 0.3335, 0.0001, 0.0574], ["Si", 0.1662, 0.1668, 0.0576], ["Si", 0.3336, 0.5003, 0.0581], ["Si", 0.4999, 0.8333, 0.0577], ["Si", 0.5001, 0.3335, 0.0578], ["Si", 0.6667, 0.6671, 0.0574], ["Si", 0.8339, 0.9998, 0.0568], ["Si", 0.6654, 0.1658, 0.0575], ["Si", 0.833, 0.5, 0.058], ["Si", 0.9998, 0.8337, 0.0577], ["Si", 0.9993, 0.3333, 0.0581], ["C", 0.1667, 0.5, 0.0722], ["C", 0.3333, 0.8333, 0.0722], ["C", 0.1667, 1.0, 0.0722], ["C", 0.3333, 0.3333, 0.0722], ["C", 0.5, 0.6667, 0.0722], ["C", 0.5, 0.1667, 0.0722], ["C", 0.6667, 0.5, 0.0722], ["C", 0.8333, 0.8333, 0.0722], ["C", 0.6667, 1.0, 0.0722], ["C", 0.8333, 0.3333, 0.0722], ["C", 0.0, 0.6667, 0.0722], ["C", 0.0, 0.1667, 0.0722], ["Si", 0.1667, 0.5, 0.1158], ["Si", 0.3333, 0.8333, 0.1158], ["Si", 0.1667, 1.0, 0.1158], ["Si", 0.3333, 0.3333, 0.1158], ["Si", 0.5, 0.6667, 0.1158], ["Si", 0.5, 0.1667, 0.1158], ["Si", 0.6667, 0.5, 0.1158], ["Si", 0.8333, 0.8333, 0.1158], ["Si", 0.6667, 1.0, 0.1158], ["Si", 0.8333, 0.3333, 0.1158], ["Si", 0.0, 0.6667, 0.1158], ["Si", 0.0, 0.1667, 0.1158], ["C", 0.1667, 0.6667, 0.1303], ["C", 0.3333, 0.0, 0.1303], ["C", 0.1667, 0.1667, 0.1303], ["C", 0.3333, 0.5, 0.1303], ["C", 0.5, 0.8333, 0.1303], ["C", 0.5, 0.3333, 0.1303], ["C", 0.6667, 0.6667, 0.1303], ["C", 0.8333, 0.0, 0.1303], ["C", 0.6667, 0.1667, 0.1303], ["C", 0.8333, 0.5, 0.1303], ["C", 0.0, 0.8333, 0.1303], ["C", 0.0, 0.3333, 0.1303], ["Si", 0.1667, 0.6667, 0.1737], ["Si", 0.3333, 0.0, 0.1737], ["Si", 0.1667, 0.1667, 0.1737], ["Si", 0.3333, 0.5, 0.1737], ["Si", 0.5, 0.8333, 0.1737], ["Si", 0.5, 0.3333, 0.1737], ["Si", 0.6667, 0.6667, 0.1737], ["Si", 0.8333, 0.0, 0.1737], ["Si", 0.6667, 0.1667, 0.1737], ["Si", 0.8333, 0.5, 0.1737], ["Si", 0.0, 0.8333, 0.1737], ["Si", 0.0, 0.3333, 0.1737], ["C", 1.0, 0.5, 0.188], ["C", 0.1667, 0.8333, 0.188], ["C", 0.0, 0.0, 0.188], ["C", 0.1667, 0.3333, 0.188], ["C", 0.3333, 0.6667, 0.188], ["C", 0.3333, 0.1667, 0.188], ["C", 0.5, 0.5, 0.188], ["C", 0.6667, 0.8333, 0.188], ["C", 0.5, 1.0, 0.188], ["C", 0.6667, 0.3333, 0.188], ["C", 0.8333, 0.6667, 0.188], ["C", 0.8333, 0.1667, 0.188], ["Si", 1.0, 0.5, 0.2316], ["Si", 0.1667, 0.8333, 0.2316], ["Si", 0.0, 0.0, 0.2316], ["Si", 0.1667, 0.3333, 0.2316], ["Si", 0.3333, 0.6667, 0.2316], ["Si", 0.3333, 0.1667, 0.2316], ["Si", 0.5, 0.5, 0.2316], ["Si", 0.6667, 0.8333, 0.2316], ["Si", 0.5, 1.0, 0.2316], ["Si", 0.6667, 0.3333, 0.2316], ["Si", 0.8333, 0.6667, 0.2316], ["Si", 0.8333, 0.1667, 0.2316], ["C", 0.1667, 0.6667, 0.2461], ["C", 0.3333, 0.0, 0.2461], ["C", 0.1667, 0.1667, 0.2461], ["C", 0.3333, 0.5, 0.2461], ["C", 0.5, 0.8333, 0.2461], ["C", 0.5, 0.3333, 0.2461], ["C", 0.6667, 0.6667, 0.2461], ["C", 0.8333, 0.0, 0.2461], ["C", 0.6667, 0.1667, 0.2461], ["C", 0.8333, 0.5, 0.2461], ["C", 0.0, 0.8333, 0.2461], ["C", 0.0, 0.3333, 0.2461], ["H", 0.1667, 0.6667, 0.2707], ["H", 0.3333, 0.0, 0.2707], ["H", 0.1667, 0.1667, 0.2707], ["H", 0.3333, 0.5, 0.2707], ["H", 0.5, 0.8333, 0.2707], ["H", 0.5, 0.3333, 0.2707], ["H", 0.6667, 0.6667, 0.2707], ["H", 0.8333, 0.0, 0.2707], ["H", 0.6667, 0.1667, 0.2707], ["H", 0.8333, 0.5, 0.2707], ["H", 0.0, 0.8333, 0.2707], ["H", 0.0, 0.3333, 0.2707], ["O", 0.4962, 0.8077, 0.8092], ["Ti", 0.828, 0.3378, 0.7008], ["Ti", 0.5717, 0.6661, 0.9317], ["Ti", 0.9885, 0.6671, 0.9357], ["Hf", 0.0058, 0.1864, 0.6991], ["Hf", 0.6054, 0.54, 0.8049], ["O", 0.0403, 0.0042, 0.9607], ["Hf", 0.8858, 0.9593, 0.8262], ["O", 0.1645, 0.829, 0.9616], ["O", 0.7837, 0.0092, 0.7873], ["O", 0.3037, 0.1615, 0.8329], ["Ti", 0.3273, 0.3482, 0.7002], ["Ti", 0.3576, 0.7897, 0.9291], ["O", 0.6749, 0.4777, 0.7621], ["O", 0.4592, 0.9627, 0.8541], ["O", 0.8498, 0.2011, 0.6694], ["O", 0.0113, 0.3636, 0.9058], ["O", 0.3153, 0.9223, 0.9107], ["N", 0.9717, 0.3278, 0.7279], ["O", 0.1647, 0.3536, 0.9637], ["Ti", 0.1811, 0.519, 0.7442], ["O", 0.4959, 0.496, 0.9619], ["O", 0.0217, 0.8157, 0.9107], ["N", 0.7062, 0.7509, 0.8364], ["O", 0.1696, 0.6658, 0.7227], ["N", 0.5308, 0.0802, 0.7776], ["O", 0.3592, 0.6867, 0.6684], ["O", 0.5881, 0.2224, 0.8595], ["N", 0.0273, 0.1128, 0.8601], ["O", 0.3471, 0.1783, 0.6683], ["Hf", 0.9379, 0.2255, 0.7741], ["O", 0.8365, 0.6751, 0.6669], ["O", 0.8694, 0.0148, 0.7228], ["Hf", 0.4318, 0.0852, 0.8202], ["O", 0.8504, 0.6664, 0.9621], ["O", 0.9889, 0.5043, 0.6682], ["Hf", 0.7179, 0.6232, 0.871], ["O", 0.3557, 0.0069, 0.7222], ["N", 0.2693, 0.352, 0.9087], ["N", 0.6513, 0.8308, 0.9583], ["O", 0.9035, 0.3267, 0.8529], ["O", 0.3036, 0.6569, 0.9639], ["O", 0.3882, 0.6545, 0.8572], ["Ti", 0.6529, 0.5007, 0.6966], ["O", 0.1325, 0.6336, 0.8363], ["Ti", 0.3865, 0.4941, 0.8778], ["Ti", 0.0836, 0.7628, 0.8118], ["O", 0.9865, 0.0105, 0.6674], ["N", 0.832, 0.5348, 0.8484], ["Ti", 0.8247, 0.6561, 0.7529], ["O", 0.8338, 0.5146, 0.7141], ["O", 0.538, 0.9089, 0.9042], ["N", 0.6916, 0.1826, 0.9105], ["O", 0.4927, 0.3366, 0.7133], ["O", 0.7619, 0.0346, 0.8514], ["O", 0.9632, 0.6695, 0.778], ["Hf", 0.0049, 0.5212, 0.8735], ["O", 0.4329, 0.5363, 0.7925], ["O", 0.5012, 0.5008, 0.6679], ["Ti", 0.9104, 0.1713, 0.8788], ["O", 0.8524, 0.0481, 0.9123], ["O", 0.0049, 0.8626, 0.8281], ["Ti", 0.4105, 0.3309, 0.9284], ["N", 0.5233, 0.8305, 0.7409], ["Ti", 0.1749, 0.2177, 0.8321], ["Hf", 0.0381, 0.6864, 0.6957], ["Ti", 0.1902, 0.4704, 0.9306], ["Hf", 0.295, 0.5906, 0.8138], ["Ti", 0.6207, 0.8352, 0.777], ["O", 0.492, 0.9712, 0.9603], ["O", 0.239, 0.407, 0.8439], ["Hf", 0.4891, 0.6987, 0.704], ["O", 0.9908, 0.4987, 0.9621], ["N", 0.6663, 0.6599, 0.7153], ["Hf", 0.3672, 0.8929, 0.759], ["O", 0.6704, 0.7614, 0.8954], ["O", 0.8636, 0.5118, 0.91], ["O", 0.0471, 0.1415, 0.7986], ["O", 0.1803, 0.2053, 0.7197], ["O", 0.733, 0.7344, 0.776], ["N", 0.39, 0.6219, 0.9148], ["N", 0.3242, 0.5028, 0.7213], ["Ti", 0.6986, 0.0128, 0.9343], ["O", 0.6625, 0.2244, 0.721], ["O", 0.2664, 0.6706, 0.7734], ["Ti", 0.5019, 0.0808, 0.8913], ["Ti", 0.4717, 0.1408, 0.6967], ["O", 0.1593, 0.8359, 0.666], ["Hf", 0.8372, 0.8491, 0.6973], ["Ti", 0.8083, 0.3304, 0.9355], ["O", 0.5034, 0.031, 0.6678], ["Ti", 0.6462, 0.2737, 0.7712], ["O", 0.8165, 0.3033, 0.7916], ["O", 0.6743, 0.347, 0.6677], ["O", 0.6747, 0.3372, 0.9619], ["O", 0.5581, 0.4936, 0.9063], ["O", 0.383, 0.1705, 0.9058], ["O", 0.821, 0.1796, 0.9623], ["Hf", 0.1874, 0.9953, 0.9312], ["O", 0.1754, 0.327, 0.6677], ["O", 0.5275, 0.4845, 0.8506], ["N", 0.5855, 0.3226, 0.807], ["O", 0.966, 0.7966, 0.7219], ["Hf", 0.5751, 0.8447, 0.8585], ["N", 0.257, 0.9056, 0.7975], ["O", 0.6661, 0.8316, 0.6687], ["Ti", 0.7427, 0.3447, 0.8347], ["O", 0.3316, 0.1766, 0.9618], ["O", 0.1232, 0.4105, 0.7828], ["O", 0.1558, 0.6395, 0.913]]}, "structure_after_r2scan": {"lattice_angstrom": [[9.228, 5.328, 0.0], [-9.228, 5.328, 0.0], [0.0, 0.0, 43.494]], "sites_fractional": [["Si", 0.0011, 0.5024, 0.6302], ["Si", 0.1679, 0.8359, 0.6294], ["Si", 0.999, 0.0021, 0.6298], ["Si", 0.1707, 0.3352, 0.6295], ["Si", 0.3376, 0.6713, 0.6315], ["Si", 0.3355, 0.1675, 0.6307], ["Si", 0.5006, 0.5012, 0.63], ["Si", 0.6663, 0.835, 0.6314], ["Si", 0.5016, 0.0052, 0.6305], ["Si", 0.6689, 0.3371, 0.6296], ["Si", 0.8345, 0.6695, 0.6296], ["Si", 0.8345, 0.1725, 0.6302], ["C", 0.1689, 0.6682, 0.6163], ["C", 0.3344, 0.002, 0.6156], ["C", 0.1679, 0.1669, 0.616], ["C", 0.3353, 0.5029, 0.6161], ["C", 0.5026, 0.8379, 0.6165], ["C", 0.501, 0.3352, 0.6158], ["C", 0.667, 0.6688, 0.6161], ["C", 0.8323, 0.003, 0.6165], ["C", 0.6688, 0.1705, 0.6157], ["C", 0.8352, 0.5032, 0.6155], ["C", 0.0002, 0.8364, 0.6156], ["C", 0.003, 0.3362, 0.6161], ["Si", 0.1672, 0.6666, 0.5726], ["Si", 0.3335, 0.0003, 0.5723], ["Si", 0.167, 0.1662, 0.5723], ["Si", 0.3336, 0.5006, 0.5725], ["Si", 0.5005, 0.8342, 0.5728], ["Si", 0.5001, 0.3335, 0.5723], ["Si", 0.6664, 0.6669, 0.5724], ["Si", 0.8325, 0.0003, 0.5726], ["Si", 0.6671, 0.1671, 0.5723], ["Si", 0.8336, 0.5006, 0.5721], ["Si", 0.9999, 0.8339, 0.5722], ["Si", 0.0006, 0.3339, 0.5724], ["C", 0.1667, 0.5, 0.5578], ["C", 0.3333, 0.8333, 0.5578], ["C", 0.1667, 1.0, 0.5578], ["C", 0.3333, 0.3333, 0.5578], ["C", 0.5, 0.6667, 0.5578], ["C", 0.5, 0.1667, 0.5578], ["C", 0.6667, 0.5, 0.5578], ["C", 0.8333, 0.8333, 0.5578], ["C", 0.6667, 1.0, 0.5578], ["C", 0.8333, 0.3333, 0.5578], ["C", 0.0, 0.6667, 0.5578], ["C", 0.0, 0.1667, 0.5578], ["Si", 0.1667, 0.5, 0.5143], ["Si", 0.3333, 0.8333, 0.5143], ["Si", 0.1667, 1.0, 0.5143], ["Si", 0.3333, 0.3333, 0.5143], ["Si", 0.5, 0.6667, 0.5143], ["Si", 0.5, 0.1667, 0.5143], ["Si", 0.6667, 0.5, 0.5143], ["Si", 0.8333, 0.8333, 0.5143], ["Si", 0.6667, 1.0, 0.5143], ["Si", 0.8333, 0.3333, 0.5143], ["Si", 0.0, 0.6667, 0.5143], ["Si", 0.0, 0.1667, 0.5143], ["C", 0.1667, 0.6667, 0.4998], ["C", 0.3333, 0.0, 0.4998], ["C", 0.1667, 0.1667, 0.4998], ["C", 0.3333, 0.5, 0.4998], ["C", 0.5, 0.8333, 0.4998], ["C", 0.5, 0.3333, 0.4998], ["C", 0.6667, 0.6667, 0.4998], ["C", 0.8333, 0.0, 0.4998], ["C", 0.6667, 0.1667, 0.4998], ["C", 0.8333, 0.5, 0.4998], ["C", 0.0, 0.8333, 0.4998], ["C", 0.0, 0.3333, 0.4998], ["Si", 0.1667, 0.6667, 0.4564], ["Si", 0.3333, 0.0, 0.4564], ["Si", 0.1667, 0.1667, 0.4564], ["Si", 0.3333, 0.5, 0.4564], ["Si", 0.5, 0.8333, 0.4564], ["Si", 0.5, 0.3333, 0.4564], ["Si", 0.6667, 0.6667, 0.4564], ["Si", 0.8333, 0.0, 0.4564], ["Si", 0.6667, 0.1667, 0.4564], ["Si", 0.8333, 0.5, 0.4564], ["Si", 0.0, 0.8333, 0.4564], ["Si", 0.0, 0.3333, 0.4564], ["C", 1.0, 0.5, 0.4421], ["C", 0.1667, 0.8333, 0.4421], ["C", 0.0, 0.0, 0.4421], ["C", 0.1667, 0.3333, 0.4421], ["C", 0.3333, 0.6667, 0.4421], ["C", 0.3333, 0.1667, 0.4421], ["C", 0.5, 0.5, 0.4421], ["C", 0.6667, 0.8333, 0.4421], ["C", 0.5, 1.0, 0.4421], ["C", 0.6667, 0.3333, 0.4421], ["C", 0.8333, 0.6667, 0.4421], ["C", 0.8333, 0.1667, 0.4421], ["Si", 1.0, 0.5, 0.3985], ["Si", 0.1667, 0.8333, 0.3985], ["Si", 0.0, 0.0, 0.3985], ["Si", 0.1667, 0.3333, 0.3985], ["Si", 0.3333, 0.6667, 0.3985], ["Si", 0.3333, 0.1667, 0.3985], ["Si", 0.5, 0.5, 0.3985], ["Si", 0.6667, 0.8333, 0.3985], ["Si", 0.5, 1.0, 0.3985], ["Si", 0.6667, 0.3333, 0.3985], ["Si", 0.8333, 0.6667, 0.3985], ["Si", 0.8333, 0.1667, 0.3985], ["C", 0.1667, 0.6667, 0.384], ["C", 0.3333, 0.0, 0.384], ["C", 0.1667, 0.1667, 0.384], ["C", 0.3333, 0.5, 0.384], ["C", 0.5, 0.8333, 0.384], ["C", 0.5, 0.3333, 0.384], ["C", 0.6667, 0.6667, 0.384], ["C", 0.8333, 0.0, 0.384], ["C", 0.6667, 0.1667, 0.384], ["C", 0.8333, 0.5, 0.384], ["C", 0.0, 0.8333, 0.384], ["C", 0.0, 0.3333, 0.384], ["H", 0.1667, 0.6667, 0.3594], ["H", 0.3333, 0.0, 0.3594], ["H", 0.1667, 0.1667, 0.3594], ["H", 0.3333, 0.5, 0.3594], ["H", 0.5, 0.8333, 0.3594], ["H", 0.5, 0.3333, 0.3594], ["H", 0.6667, 0.6667, 0.3594], ["H", 0.8333, 0.0, 0.3594], ["H", 0.6667, 0.1667, 0.3594], ["H", 0.8333, 0.5, 0.3594], ["H", 0.0, 0.8333, 0.3594], ["H", 0.0, 0.3333, 0.3594], ["Si", 0.9962, 0.4961, 0.0005], ["Si", 0.1637, 0.8286, 0.0007], ["Si", 0.0054, 0.9979, 0.9974], ["Si", 0.1644, 0.3322, 0.001], ["Si", 0.3284, 0.6633, 0.0012], ["Si", 0.3317, 0.1649, 0.0001], ["Si", 0.4977, 0.4957, 0.9999], ["Si", 0.6619, 0.8272, 0.9979], ["Si", 0.4989, 0.9927, 0.9982], ["Si", 0.6656, 0.3303, 0.0002], ["Si", 0.8336, 0.663, 1.0], ["Si", 0.8308, 0.1648, 0.0004], ["C", 0.1624, 0.663, 0.0151], ["C", 0.3325, 0.9969, 0.0131], ["C", 0.1659, 0.1656, 0.0142], ["C", 0.3326, 0.4982, 0.0146], ["C", 0.4978, 0.8287, 0.0145], ["C", 0.4988, 0.3304, 0.0141], ["C", 0.6658, 0.6632, 0.0132], ["C", 0.8337, 0.9966, 0.0117], ["C", 0.6631, 0.1622, 0.0142], ["C", 0.8309, 0.4967, 0.015], ["C", 0.9987, 0.8309, 0.0143], ["C", 0.9971, 0.3305, 0.0147], ["Si", 0.1655, 0.666, 0.0582], ["Si", 0.3334, 0.9994, 0.0573], ["Si", 0.1662, 0.1662, 0.0576], ["Si", 0.3336, 0.4999, 0.0579], ["Si", 0.4999, 0.8326, 0.0576], ["Si", 0.4998, 0.3328, 0.0577], ["Si", 0.6665, 0.6663, 0.0573], ["Si", 0.8336, 0.9991, 0.0567], ["Si", 0.6656, 0.1655, 0.0576], ["Si", 0.8329, 0.4995, 0.058], ["Si", 0.9996, 0.833, 0.0576], ["Si", 0.9991, 0.3328, 0.058], ["C", 0.1667, 0.5, 0.0722], ["C", 0.3333, 0.8333, 0.0722], ["C", 0.1667, 1.0, 0.0722], ["C", 0.3333, 0.3333, 0.0722], ["C", 0.5, 0.6667, 0.0722], ["C", 0.5, 0.1667, 0.0722], ["C", 0.6667, 0.5, 0.0722], ["C", 0.8333, 0.8333, 0.0722], ["C", 0.6667, 1.0, 0.0722], ["C", 0.8333, 0.3333, 0.0722], ["C", 0.0, 0.6667, 0.0722], ["C", 0.0, 0.1667, 0.0722], ["Si", 0.1667, 0.5, 0.1158], ["Si", 0.3333, 0.8333, 0.1158], ["Si", 0.1667, 1.0, 0.1158], ["Si", 0.3333, 0.3333, 0.1158], ["Si", 0.5, 0.6667, 0.1158], ["Si", 0.5, 0.1667, 0.1158], ["Si", 0.6667, 0.5, 0.1158], ["Si", 0.8333, 0.8333, 0.1158], ["Si", 0.6667, 1.0, 0.1158], ["Si", 0.8333, 0.3333, 0.1158], ["Si", 0.0, 0.6667, 0.1158], ["Si", 0.0, 0.1667, 0.1158], ["C", 0.1667, 0.6667, 0.1303], ["C", 0.3333, 0.0, 0.1303], ["C", 0.1667, 0.1667, 0.1303], ["C", 0.3333, 0.5, 0.1303], ["C", 0.5, 0.8333, 0.1303], ["C", 0.5, 0.3333, 0.1303], ["C", 0.6667, 0.6667, 0.1303], ["C", 0.8333, 0.0, 0.1303], ["C", 0.6667, 0.1667, 0.1303], ["C", 0.8333, 0.5, 0.1303], ["C", 0.0, 0.8333, 0.1303], ["C", 0.0, 0.3333, 0.1303], ["Si", 0.1667, 0.6667, 0.1737], ["Si", 0.3333, 0.0, 0.1737], ["Si", 0.1667, 0.1667, 0.1737], ["Si", 0.3333, 0.5, 0.1737], ["Si", 0.5, 0.8333, 0.1737], ["Si", 0.5, 0.3333, 0.1737], ["Si", 0.6667, 0.6667, 0.1737], ["Si", 0.8333, 0.0, 0.1737], ["Si", 0.6667, 0.1667, 0.1737], ["Si", 0.8333, 0.5, 0.1737], ["Si", 0.0, 0.8333, 0.1737], ["Si", 0.0, 0.3333, 0.1737], ["C", 1.0, 0.5, 0.188], ["C", 0.1667, 0.8333, 0.188], ["C", 0.0, 0.0, 0.188], ["C", 0.1667, 0.3333, 0.188], ["C", 0.3333, 0.6667, 0.188], ["C", 0.3333, 0.1667, 0.188], ["C", 0.5, 0.5, 0.188], ["C", 0.6667, 0.8333, 0.188], ["C", 0.5, 1.0, 0.188], ["C", 0.6667, 0.3333, 0.188], ["C", 0.8333, 0.6667, 0.188], ["C", 0.8333, 0.1667, 0.188], ["Si", 1.0, 0.5, 0.2316], ["Si", 0.1667, 0.8333, 0.2316], ["Si", 0.0, 0.0, 0.2316], ["Si", 0.1667, 0.3333, 0.2316], ["Si", 0.3333, 0.6667, 0.2316], ["Si", 0.3333, 0.1667, 0.2316], ["Si", 0.5, 0.5, 0.2316], ["Si", 0.6667, 0.8333, 0.2316], ["Si", 0.5, 1.0, 0.2316], ["Si", 0.6667, 0.3333, 0.2316], ["Si", 0.8333, 0.6667, 0.2316], ["Si", 0.8333, 0.1667, 0.2316], ["C", 0.1667, 0.6667, 0.2461], ["C", 0.3333, 0.0, 0.2461], ["C", 0.1667, 0.1667, 0.2461], ["C", 0.3333, 0.5, 0.2461], ["C", 0.5, 0.8333, 0.2461], ["C", 0.5, 0.3333, 0.2461], ["C", 0.6667, 0.6667, 0.2461], ["C", 0.8333, 0.0, 0.2461], ["C", 0.6667, 0.1667, 0.2461], ["C", 0.8333, 0.5, 0.2461], ["C", 0.0, 0.8333, 0.2461], ["C", 0.0, 0.3333, 0.2461], ["H", 0.1667, 0.6667, 0.2707], ["H", 0.3333, 0.0, 0.2707], ["H", 0.1667, 0.1667, 0.2707], ["H", 0.3333, 0.5, 0.2707], ["H", 0.5, 0.8333, 0.2707], ["H", 0.5, 0.3333, 0.2707], ["H", 0.6667, 0.6667, 0.2707], ["H", 0.8333, 0.0, 0.2707], ["H", 0.6667, 0.1667, 0.2707], ["H", 0.8333, 0.5, 0.2707], ["H", 0.0, 0.8333, 0.2707], ["H", 0.0, 0.3333, 0.2707], ["O", 0.4881, 0.7847, 0.8102], ["Ti", 0.8269, 0.33, 0.6994], ["Ti", 0.5694, 0.6525, 0.931], ["Ti", 0.9826, 0.655, 0.9363], ["Hf", 0.0066, 0.1819, 0.6969], ["Hf", 0.6142, 0.5156, 0.805], ["O", 0.0396, 0.998, 0.9608], ["Hf", 0.877, 0.9193, 0.8243], ["O", 0.1584, 0.82, 0.962], ["O", 0.7701, 0.9669, 0.787], ["O", 0.3021, 0.1335, 0.8317], ["Ti", 0.3259, 0.3362, 0.7], ["Ti", 0.3455, 0.7623, 0.927], ["O", 0.6791, 0.4566, 0.7622], ["O", 0.45, 0.9329, 0.8543], ["O", 0.8462, 0.1927, 0.6687], ["O", 0.011, 0.3446, 0.9049], ["O", 0.3129, 0.908, 0.912], ["N", 0.9703, 0.3219, 0.725], ["O", 0.1609, 0.3432, 0.9637], ["Ti", 0.1728, 0.4939, 0.7436], ["O", 0.4944, 0.4866, 0.9618], ["O", 0.0205, 0.805, 0.9111], ["N", 0.6999, 0.7168, 0.8366], ["O", 0.1778, 0.6645, 0.7237], ["N", 0.5198, 0.0528, 0.7759], ["O", 0.3551, 0.6791, 0.6685], ["O", 0.5892, 0.1906, 0.8579], ["N", 0.0267, 0.0819, 0.8587], ["O", 0.3446, 0.1726, 0.6685], ["Hf", 0.9285, 0.1734, 0.7694], ["O", 0.8358, 0.6733, 0.6678], ["O", 0.8789, 0.0185, 0.7259], ["Hf", 0.4311, 0.0579, 0.8192], ["O", 0.8474, 0.6594, 0.9621], ["O", 0.99, 0.5006, 0.6682], ["Hf", 0.7148, 0.596, 0.8717], ["O", 0.3556, 0.9941, 0.7217], ["N", 0.2685, 0.3306, 0.9087], ["N", 0.6471, 0.8177, 0.9581], ["O", 0.903, 0.3001, 0.8523], ["O", 0.3059, 0.6561, 0.9638], ["O", 0.3895, 0.6223, 0.8564], ["Ti", 0.6541, 0.4948, 0.6969], ["O", 0.1329, 0.6039, 0.8364], ["Ti", 0.3835, 0.4621, 0.8756], ["Ti", 0.0854, 0.7327, 0.8111], ["O", 0.9819, 0.0025, 0.668], ["N", 0.8265, 0.5048, 0.848], ["Ti", 0.8307, 0.6334, 0.7533], ["O", 0.8357, 0.5085, 0.7138], ["O", 0.5346, 0.891, 0.9043], ["N", 0.6778, 0.1694, 0.9126], ["O", 0.4927, 0.3292, 0.7134], ["O", 0.7605, 0.0017, 0.8505], ["O", 0.9683, 0.636, 0.7773], ["Hf", 0.9995, 0.4961, 0.8729], ["O", 0.4549, 0.5391, 0.7912], ["O", 0.5007, 0.4983, 0.6685], ["Ti", 0.9101, 0.1431, 0.8768], ["O", 0.842, 0.0351, 0.9118], ["O", 0.0022, 0.828, 0.8277], ["Ti", 0.4138, 0.3148, 0.9288], ["N", 0.516, 0.8018, 0.7425], ["Ti", 0.1681, 0.1831, 0.8295], ["Hf", 0.0444, 0.6808, 0.6964], ["Ti", 0.1875, 0.4456, 0.9288], ["Hf", 0.2925, 0.561, 0.813], ["Ti", 0.6038, 0.7875, 0.7781], ["O", 0.5052, 0.9752, 0.961], ["O", 0.2398, 0.3748, 0.8412], ["Hf", 0.4863, 0.685, 0.703], ["O", 0.9871, 0.4933, 0.9625], ["N", 0.6671, 0.6522, 0.7166], ["Hf", 0.3562, 0.8629, 0.7572], ["O", 0.6713, 0.7413, 0.8952], ["O", 0.8629, 0.4993, 0.9098], ["O", 0.0389, 0.1018, 0.7963], ["O", 0.176, 0.1954, 0.7193], ["O", 0.7503, 0.7154, 0.7784], ["N", 0.3861, 0.6018, 0.9141], ["N", 0.3238, 0.4904, 0.721], ["Ti", 0.6883, 0.9982, 0.9353], ["O", 0.6602, 0.2135, 0.7204], ["O", 0.255, 0.6395, 0.7744], ["Ti", 0.4964, 0.0605, 0.8916], ["Ti", 0.4699, 0.1314, 0.6967], ["O", 0.1592, 0.8305, 0.6665], ["Hf", 0.8396, 0.8433, 0.6997], ["Ti", 0.8023, 0.3174, 0.9362], ["O", 0.5041, 0.0253, 0.6677], ["Ti", 0.6473, 0.2434, 0.7697], ["O", 0.8135, 0.2569, 0.7885], ["O", 0.6734, 0.3425, 0.6676], ["O", 0.6726, 0.3319, 0.9623], ["O", 0.5587, 0.4762, 0.9067], ["O", 0.3875, 0.1583, 0.9056], ["O", 0.8204, 0.1722, 0.9622], ["Hf", 0.1828, 0.9833, 0.9313], ["O", 0.1749, 0.3229, 0.6674], ["O", 0.5259, 0.4517, 0.8507], ["N", 0.5895, 0.2956, 0.8062], ["O", 0.9682, 0.7883, 0.7228], ["Hf", 0.5674, 0.8219, 0.8584], ["N", 0.2555, 0.8788, 0.7969], ["O", 0.6688, 0.8272, 0.6697], ["Ti", 0.7421, 0.3154, 0.8334], ["O", 0.3301, 0.1653, 0.962], ["O", 0.1206, 0.3697, 0.7786], ["O", 0.1534, 0.6216, 0.9119]]}, "definitions": "The barrier for holes is the channel's valence edge less the insulator's, and that for electrons is the insulator's conduction edge less the channel's. By our own rule, the glass's valence edge passes over one filled level for every 20 anions, which in oxides usually puts it 0.2 to 0.7 eV under the highest, and with nitrogen can put it further. Its conduction edge passes over up to as many empty levels that are spread over fewer than ten atoms.", "run_times": ["r²SCAN and HSE06 on the channel's crystal (8 atoms): 8 s on 16 vCPUs (Intel Xeon).", "melt, quench and vibrations of the glass with PET-MAD, 6 runs (104 atoms): 2,111 to 2,262 s each on 4 vCPUs (AMD EPYC).", "r²SCAN relaxation of the glass in the DFT code, 6 runs (104 atoms): 177 to 877 s each on 16 vCPUs (AMD EPYC, Intel Xeon).", "levels of the glass in the DFT code, once with HSE06 and twice with dielectric-dependent PBE0, 6 runs (104 atoms): 385 to 1,168 s each on 16 vCPUs (AMD EPYC, Intel Xeon).", "melt and quench of the insulator on the channel with PET-MAD, 10 runs (278 atoms): 1,359 to 2,768 s each on 16 vCPUs (AMD EPYC).", "r²SCAN relaxation of the stack in the DFT code, 10 runs (374 atoms): 246 to 923 s each on 16 vCPUs (AMD EPYC, Intel Xeon)."]}